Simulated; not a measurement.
{"formula": "K2CeCu2S4", "space_group": "C2/m", "property": "band gap", "method": {"name": "HSE06, without phonons or spin–orbit coupling, but for the values that name the coupling", "program": "dft", "known_error": "In our three tests on gaps that end in an empty f level, HSE06 without spin–orbit coupling lay 0 to 1.1 eV above the measured optical gap."}, "notes": ["HSE06's band edges were sought on its k-mesh, at points where the ground state's bands lie at or near their edges, and where its own levels pointed to a narrower gap. So a place that symmetry doesn't fix is usually taken from those bands, and is only rough.", "The change that spin–orbit coupling makes to the gap is from HSE06 made self-consistent with it.", "Coordinates of k are in the reciprocal axes of the conventional cell.", "The remaining notes are on the crystal's structure and ground state.", "r²SCAN leaves the 4f electron of trivalent Ce at the Fermi level, which can make an insulator a metal. A partly filled 4f shell has several states in r²SCAN, and a calculation can end in one that is up to 0.1 eV per atom above the lowest."], "caution": "The crystal's structure or ground state is in some doubt; see the notes after the results.", "structure": {"cell": {"a": 14.415, "b": 3.968, "c": 7.553, "beta": 110.12}, "sites": [["K", "4i", 0.1363, 0, 0.563], ["Ce", "2a", 0, 0, 0], ["Cu", "4i", 0.3202, 0, 0.0141], ["S", "4i", 0.2014, 0, 0.1705], ["S", "4i", 0.4778, 0, 0.2353]], "relaxed_in": "r²SCAN", "starting_structure": "a calculated one from the Materials Project"}, "values": {"band_gap_eV": 1.3, "gap_type": "indirect", "valence_top_at": "Γ", "conduction_bottom_at": "near k = (0, 0.4, 0)", "least_direct_gap_eV": 1.5, "least_direct_gap_at": "zone-boundary point k = (1, 0, 0)", "band_gap_with_spin_orbit_eV": 1.16, "conduction_bottom_with_spin_orbit_at": "near k = (0, 0.5, 0.5)", "least_direct_gap_with_spin_orbit_eV": 1.41}, "ground_state": {"method": "r²SCAN", "program": "dft", "energy_above_hull_meV_per_atom": 0, "band_gap_eV": 0.34, "magnetic_order": "none"}, "notes_on_the_results": {"notes": ["The remaining notes are on the crystal's structure and ground state.", "Its Ce comes out tetravalent, with no moment, which is doubtful in a compound without N, O, F or Cl: in our tests Ce was trivalent in all 30 such compounds that had a gap and a measured structure, though most of their formulas ask for that. So the real crystal, if it exists, may have moments on Ce, and then a narrower gap or none, whatever the method's usual error."]}, "run_times": {"this_property": ["HSE06 single point with band energies, 2 runs (9 atoms, bands at 5 k-points): 78 s (48 k-points) and 2.0 min (80 k-points) on 16 vCPUs (AMD EPYC).", "r²SCAN+SOC single point with band energies (9 atoms, 60 k-points, with a search for the band edges over many further k-points): 12 s on 16 vCPUs (AMD EPYC).", "HSE06+SOC single point with band energies (9 atoms, 48 k-points, bands at 1 k-point): 11 min on 16 vCPUs (AMD EPYC).", "Together these used 3.8 vCPU-hours."]}}